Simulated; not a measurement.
{"material": "amorphous Hf₁₈Ti₇Te₇₅ oxide", "nominal_atomic_percent": {"Hf": 6.0, "O": 66.67, "Te": 25.0, "Ti": 2.33}, "how_its_cells_were_made": "The learned potential PET-MAD-S 1.6 cooled 6 melts of about 100 atoms (starting temperature 3000 to 3200 K) at 66 to 71 K/ps, with its pressure corrected to DFT's, to 45% of their starting temperature, and then to 300 K in a few ps. VASP, in r²SCAN+rVV10 without spin, then relaxed each glass's atoms and volume at 0 K. Springs kept the hot anions from pairing. So fast a quench leaves more disorder than a real glass has, and the composition may really crystallise or unmix.", "cell": "Number 2 of 6. One cell's values scatter about the glass's.", "atoms_in_the_cell": {"Hf": 6, "O": 68, "Te": 25, "Ti": 3}, "structure": {"method": "A learned potential's quench, last relaxed in r²SCAN+rVV10 by our DFT code.", "cubic_cell_side_angstrom": 11.646, "positions_angstrom": {"Hf": [[3.95, 9.91, 10.13], [11.15, 4.61, 7.4], [5.98, 8.25, 0.32], [3.28, 6.62, 9.68], [5.87, 8.85, 3.8], [0.97, 8.68, 11.28]], "O": [[10.79, 8.01, 3.59], [11.55, 5.87, 9.07], [9.78, 11.32, 10.23], [1.66, 8.05, 1.68], [9.5, 3.82, 8.85], [11.63, 9.41, 9.56], [7.75, 5.82, 9.43], [8.54, 2.34, 5.68], [10.32, 1.7, 3.62], [6.59, 2.01, 2.24], [2.41, 8.51, 9.71], [2.46, 10.87, 8.75], [4.66, 8.93, 1.88], [6.66, 11.11, 6.63], [11.62, 0.56, 8.64], [3.7, 5.72, 5.22], [1.4, 6.19, 4.06], [7.87, 7.84, 11.34], [0.7, 0.81, 5.07], [10.73, 7.87, 0.02], [10.82, 6.6, 6.48], [0.12, 10.29, 0.67], [0.3, 10.23, 6.95], [10.35, 5.29, 3.94], [7.96, 8.72, 4.26], [9.27, 3.07, 11.6], [6.49, 2.06, 7.41], [4.89, 9.93, 8.26], [7.57, 10.52, 9.14], [6.98, 4.55, 0.25], [4.98, 5.37, 10.03], [5.38, 2.29, 11.31], [7.19, 3.1, 9.51], [2.45, 4.66, 9.76], [9.25, 1.53, 8.04], [7.02, 9.0, 2.0], [1.57, 6.61, 11.06], [0.3, 3.22, 8.86], [4.76, 7.94, 10.35], [10.17, 0.88, 1.16], [5.0, 4.28, 2.84], [2.75, 2.71, 5.88], [3.33, 6.61, 7.72], [7.43, 0.79, 11.34], [1.93, 2.89, 3.38], [5.52, 8.99, 5.86], [1.38, 4.95, 6.72], [5.12, 10.78, 4.06], [11.19, 2.93, 6.23], [3.77, 1.56, 1.78], [1.27, 0.79, 1.89], [3.48, 8.18, 3.87], [2.77, 9.79, 0.24], [8.02, 7.05, 7.02], [3.9, 0.35, 10.37], [1.73, 1.86, 10.96], [4.36, 2.52, 8.92], [11.58, 3.3, 1.49], [4.34, 0.87, 6.64], [6.75, 4.52, 7.05], [2.96, 10.42, 5.94], [9.39, 10.24, 2.25], [5.71, 6.81, 3.75], [5.17, 6.46, 0.94], [9.57, 5.58, 11.19], [5.75, 10.12, 11.19], [5.44, 2.34, 4.76], [9.23, 4.66, 6.51]], "Te": [[9.85, 2.68, 1.82], [6.64, 6.13, 7.96], [2.03, 9.63, 7.37], [5.41, 0.97, 1.03], [8.09, 10.74, 10.97], [3.93, 6.3, 3.38], [10.48, 2.04, 9.45], [6.04, 1.62, 9.42], [0.73, 4.9, 10.46], [2.36, 1.43, 4.55], [4.67, 2.72, 6.6], [6.44, 3.39, 3.56], [6.63, 9.55, 7.62], [5.11, 4.74, 0.15], [11.23, 11.23, 2.16], [2.61, 1.36, 9.38], [11.57, 6.38, 2.95], [2.17, 6.49, 6.14], [9.25, 6.29, 5.53], [1.93, 2.49, 1.44], [10.37, 1.44, 5.51], [2.84, 9.41, 2.21], [8.85, 8.48, 2.6], [10.62, 10.57, 8.5], [9.45, 7.27, 10.41]], "Ti": [[4.85, 10.86, 5.81], [8.17, 3.03, 7.32], [8.32, 4.24, 10.59]]}}, "density": {"method": "The volume that VASP's r²SCAN+rVV10 gave after the learned potential's quench.", "known_error": "It was 4% from the measured density (root mean square) in 45 oxide glasses and dense films.", "g_per_cm3": 5.77}, "thermal_conductivity": {"method": "Calculated by the harmonic theory of Allen and Feldman, in r²SCAN+rVV10 without spin, by our plane-wave PAW DFT code. That relaxed the cell's atoms again at its volume, to 0.003 eV/Å, and found its force constants by perturbation theory, at 500 eV and Γ. They were interpolated to 4×4×4 wavevectors, with the long-ranged forces of the Born charges. A mode's diffusivity sums its couplings to the others by the heat flux, and we gave that sum's delta function a Gaussian's standard deviation of 0.95 meV, which is four spacings of the lower half of the modes. The modes have Bose–Einstein statistics, and the structure is frozen at every temperature. Anharmonicity, the long free paths of sound waves, any electrons' heat and a film's interfaces are left out.", "known_error": "It usually reads low, and it failed its check on films. For about 55 bulk oxide glasses at room temperature, it gave a median 0.8 of the measured value, and 0.65 to 1.1 for eight in ten. About a quarter of those were measured as diffusivities, which we multiplied by our own heat capacities. For 19 oxide and nitride films the median was 0.8 too, but that range was 0.5 to 1.6, and it predicted the changes between one laboratory's films no better than assuming none. In–Zn and In–Ga–Zn oxides read 0.45 to 0.75, and no oxide of Hf or Zr could be checked. Other temperatures are nearly unchecked, and the cold values can be much lower still, as Si₃N₄'s was at 100 K.", "at_300_k_w_per_m_k": 0.516, "along_x_y_and_z_at_300_k_w_per_m_k": [0.574, 0.441, 0.532], "by_temperature_w_per_m_k": {"100 K": 0.284, "150 K": 0.371, "200 K": 0.435, "250 K": 0.482, "300 K": 0.516, "400 K": 0.56, "500 K": 0.585, "600 K": 0.6}}, "dielectric_response": {"method": "Perturbation theory in r²SCAN+rVV10 by our DFT code, on a shifted 2×2×2 mesh, with the ions' part from the harmonic modes at Γ. One soft mode can dominate that part in a cell.", "known_error": "These weren't themselves checked against measurements. In 356 oxide cells both constants were a median 2% above those of a method in VASP, whose static constant erred by about 25% against measured oxides. That one was 1.6 to 1.8 times too high for five of nine films with much La or Zr, and only 0.4 to 0.6 of the four highest measured constants, those of Nb₂O₅, SrTa₂O₆, LaLuO₃ and a bismuth borate.", "electronic_dielectric_constant": 4.41, "static_dielectric_constant": 19.0, "mean_born_charges_e": {"Hf": 5.13, "O": -2.23, "Te": 4.25, "Ti": 5.01}}, "run_times": ["r²SCAN+rVV10 relaxation, perturbation theory with a field and Allen–Feldman sums in our DFT code (102 atoms): 950 s on 16 vCPUs (AMD EPYC)."]}